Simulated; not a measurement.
{"series": "Responses to fields and strains: Hf0.5Zr0.5O2 with 4 Al on cation sites and 2 anion vacancies, in a cell of 32 formula units, as a (111) film", "what_changes": "the strain", "about": "These values are gathered from the members' own records, and the series may have further members that aren't given here. A pair of members is compared in the methods that have both. The methods disagree on it if two put it in opposite orders, each by more than any stated margin, and it's otherwise too close to tell if one is within that margin. Signs are counted likewise. A percentage is null where the mean size is within the margin. Agreement between methods doesn't show that they're right.", "quantities": [{"quantity": "the tetragonal phase's static permittivity normal to the film, with its fourfold axis at about 55° to the film's normal", "methods_and_checks": ["DFT, for one domain at 0 K, from structures that the learned potential PET-MAD proposed. Each functional has its own relaxations. Against measurements, the static permittivity of stress-free cells in r²SCAN+rVV10 had errors of −31 to +145% (8 values) in HfO2 and its alloys and −11 to +27% (6 values) in ZrO2 and its alloys."], "members": [{"member": "-2%", "note": "In every method the tetragonal cell has distorted with the cell's own period, and only 33% of the Hf and Zr that could have eight bonds keep them. That can halve its permittivity.", "r²SCAN+rVV10": 24.2, "PBEsol": 25.9}, {"member": "0%", "note": "In every method the tetragonal cell has distorted with the cell's own period, and only 38% of the Hf and Zr that could have eight bonds keep them. That can halve its permittivity.", "r²SCAN+rVV10": 22.4, "PBEsol": 24.0}, {"member": "2%", "note": "In every method the tetragonal cell has distorted with the cell's own period, and only 29 to 43% of the Hf and Zr that could have eight bonds keep them. That can halve its permittivity.", "r²SCAN+rVV10": 23.0, "PBEsol": 27.3}], "agreement": {"margin": 0.2, "PBEsol against r²SCAN+rVV10": {"on_each_member's_sign": {"agree": 3, "disagree": 0}, "on_each_pair's_order": {"agree": 2, "disagree": 1}, "mean_difference": 2.53, "mean_absolute_difference_as_percent_of_the_mean_size": 10.9, "mean_absolute_difference_in_changes_between_members_as_percent_of_their_mean_size": 150.0}}}, {"quantity": "the monoclinic phase's static permittivity normal to the film, with its long axis (when stress-free) at about 55° to the film's normal, its twofold axis at about 55° to the film's normal and the normal within its acute angle", "methods_and_checks": ["DFT, for one domain at 0 K, from structures that the learned potential PET-MAD proposed. Each functional has its own relaxations. Against measurements, the static permittivity of stress-free cells in r²SCAN+rVV10 had errors of −31 to +145% (8 values) in HfO2 and its alloys and −11 to +27% (6 values) in ZrO2 and its alloys."], "members": [{"member": "-2%", "note": "In every method the monoclinic cell lies 42 to 45% of the way from the pure phase to the tetragonal phase, so its permittivity can be far from an undistorted one's.", "r²SCAN+rVV10": 19.3, "PBEsol": 19.4}, {"member": "0%", "note": "In r²SCAN+rVV10 the monoclinic cell lies 30% of the way from the pure phase to the tetragonal phase, so its permittivity can be far from an undistorted one's.", "r²SCAN+rVV10": 20.7, "PBEsol": 21.0}], "agreement": {"margin": 0.2, "PBEsol against r²SCAN+rVV10": {"on_each_member's_sign": {"agree": 2, "disagree": 0}, "on_each_pair's_order": {"agree": 1, "disagree": 0}, "mean_difference": 0.2, "mean_absolute_difference_as_percent_of_the_mean_size": 1.0, "mean_absolute_difference_in_changes_between_members_as_percent_of_their_mean_size": 14.3}}}]}